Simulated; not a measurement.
{"formula": "BaCu3O4", "space_group": "Cmmm", "property": "dielectric response", "method": {"name": "PBEsol+U (U = 7 eV on Cu) perturbation theory, at 0 K, in its magnetic order", "program": "dft", "known_error": "In our tests of PBEsol on magnetic insulators, nearly all with a U, the electronic permittivity was typically 17% above the measured one (17 crystals, whose mean errors ran from 5 to 40%), and the static one typically 15% off, mostly too high, and at worst by about 43% (19, many measured at room temperature)."}, "notes": ["The indices and the reflectance, at normal incidence, hold well below the gap and above the vibrations, and the polarisability is by Clausius and Mossotti's relation. A single permittivity is a mean over directions, and the single index and the reflectance follow from the mean electronic permittivity. The principal indices are listed lowest first, and the birefringence is their spread.", "Tensors have x along a and y in the plane of a and b, and a Born tensor is that of the atom at its site's listed position, with a row for each direction of the field. An element's sites are numbered in the structure's order.", "The listed frequencies are harmonic, at Γ and transverse, with each degenerate set given once. Stability away from Γ wasn't calculated.", "The remaining notes are on the crystal's structure and ground state.", "r²SCAN can choose the wrong magnetic order, or give one to a crystal that really has none."], "caution": "Some of these results are doubtful; see the notes after them.", "values": {"static_permittivity": 12.2, "electronic_permittivity": 6.85, "ionic_permittivity": 5.4, "refractive_index": 2.62, "principal_refractive_indices": [1.828, 2.911, 2.955], "birefringence": 1.127, "reflectance_below_the_gap": 0.2, "electronic_polarisability_Å3_per_formula_unit": 18.6, "static_permittivity_tensor": [[14.2, 0, 0], [0, 13.6, 0], [0, 0, 8.95]], "electronic_permittivity_tensor": [[8.73, 0, 0], [0, 8.47, 0], [0, 0, 3.34]], "born_charges_e": [{"site": "Ba", "mean": 2.9, "tensor": [[2.67, 0, 0], [0, 2.66, 0], [0, 0, 3.36]]}, {"site": "Cu1", "mean": 1.85, "tensor": [[2.34, 0, 0], [0, 2.89, 0], [0, 0, 0.31]]}, {"site": "Cu2", "mean": 1.67, "tensor": [[2.47, 0, 0], [0, 2.22, 0], [0, 0, 0.32]]}, {"site": "O", "mean": -2.02, "tensor": [[-2.49, 0.62, 0], [-0.11, -2.5, 0], [0, 0, -1.08]]}], "infrared_active_frequencies_cm-1": [109, 111, 115, 144, 240, 243, 298, 421, 493, 523, 577], "permittivity_that_each_adds": [1.23, 0.82, 0.63, 0.0, 0.01, 0.64, 0.15, 0.03, 0.79, 0.94, 0.16], "other_optical_frequencies_cm-1": [103, 118, 137, 158, 226, 272, 387, 497, 540, 581], "highest_polar_longitudinal_frequency_cm-1": 611}, "structure": {"cell": {"a": 5.508, "b": 10.973, "c": 3.955}, "sites": [["Ba", "2a", 0, 0, 0], ["Cu", "2c", 0.5, 0, 0.5], ["Cu", "4j", 0, 0.2472, 0.5], ["O", "8q", 0.2425, 0.3721, 0.5]], "relaxed_in": "r²SCAN", "starting_structure": "a calculated one from the Materials Project"}, "ground_state": {"method": "r²SCAN", "program": "dft", "energy_above_hull_meV_per_atom": 11, "magnetic_order": "antiferromagnetic"}, "notes_on_the_results": {"notes": ["Perturbation theory here doesn't take r²SCAN with spin, so the crystal was relaxed again in PBEsol+U, with a U of 7 eV on Cu. These results are for that crystal, and the structure that is given is the one from which it began. The new cell is 1.2% smaller, and its gap on the k-mesh is 0.75 eV.", "Of the 5.40 that the ions add to the mean permittivity, 1.23 comes from the vibration at 109 cm⁻¹ (kinetic energy 64% Ba and 30% Cu), 0.94 from that at 523 cm⁻¹ (78% O and 22% Cu) and 0.82 from that at 111 cm⁻¹ (62% Ba and 29% Cu). The polar vibrations' mean frequency, weighted by what each adds and taken over inverse squares, is 150 cm⁻¹.", "The lowest optical vibration's kinetic energy is 100% O, and the highest one's 95% O.", "With so narrow a gap the electronic permittivity can be far off.", "The structure's symmetry forbids piezoelectricity.", "A separate calculation in HSE06, on the structure that is given, gave a mean electronic permittivity of 4.24. HSE06 was usually the nearer to measurement in our tests on magnets, so this record's electronic permittivity and indices may be too high by more than its known error says. But with so narrow a gap HSE06's can be far off too.", "The remaining notes are on the crystal's structure and ground state.", "Learned potentials relaxed some other structures of this formula and put them higher, and DFT didn't calculate them, so one may still be lower.", "Without a U, the gap in r²SCAN of a compound with moments on an open d shell can be several times too narrow."]}, "run_times": {"this_property": ["PBEsol+U single point, 6 runs (16 atoms, spin-polarised): from 6 s (24 k-points, light settings) to 80 s (192 k-points) on 4 vCPUs, summing to 2.5 min.", "PBEsol+U search for the lowest filling of the orbitals, 2 runs (16 atoms, 18 k-points, spin-polarised, light settings): 4 to 10 s each on 4 vCPUs (AMD EPYC).", "PBEsol+U relaxation (16 atoms, 108 k-points, spin-polarised, 7 steps): 50 s on 16 vCPUs (AMD EPYC).", "PBEsol+U single point with band energies, 3 runs (16 atoms, 180 k-points, spin-polarised): from 22 s (bands at 26 k-points) to 32 s (bands at 99 k-points) on 16 vCPUs (AMD EPYC), summing to 80 s.", "PBEsol+U DFPT Γ-point phonons, permittivity and Born charges with their ground state (16 atoms, 96 k-points, 672-point k-mesh for the field's response in a reduced basis, spin-polarised): 6.4 min on 32 vCPUs (AMD EPYC).", "Together these used 4.2 vCPU-hours."]}}